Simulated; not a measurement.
{"series": "A molecule breaks one of a surface atom's bonds (the etchant: HCl; the proton's relay: none; the surface: Si(111), with one F on each top Si atom; the site: 1; the atom's end groups at first: F; the kind of bond: one to the solid; the earlier steps' gas: F₂)", "what_changes": "the number of earlier steps on that atom", "about": "These values are gathered from the members' own records, and the series may have further members that aren't given here. A pair of members is compared in the methods that have both. The methods disagree on it if two put it in opposite orders, each by more than any stated margin, and it's otherwise too close to tell if one is within that margin. Signs are counted likewise. A percentage is null where the mean size is within the margin. Agreement between methods doesn't show that they're right.", "quantities": [{"quantity": "the barrier from the lowest earlier minimum on the surface to the saddle, in eV", "methods_and_checks": [{"for": ["0, (*Si)₃SiF, bond to *Si (a back bond)"], "about": "Plane-wave PAW DFT on slabs in VASP 6.6.1, with no zero-point terms. A learned potential proposed the structures, r²SCAN+rVV10 converged them, and any other method is a single point on those. Where 17 saddles from the same search were set against experiments, mostly for small molecules on silicon and metals, r²SCAN+rVV10's energy from the gas was off by 0.38 eV on average (70% of their mean size), and too low in 16. Against seven measured activation energies of eliminations from silanes, halodisilanes and germanes in the gas, r²SCAN+rVV10 with zero-point terms was off by 0.18 eV on average (8%), and missed our mark on the changes between like reactions (0.28 eV off, or about 100% of their mean size). On those molecules ωB97M-V (7%) and CCSD(T) (5%) met our marks. The highest step of one atom's removal didn't predict the measured activation energies of eight whole etches of Si and SiO₂, and missed our mark. Three of those, all by halogens or their atoms, had a stage for which no path to a stable product was found, and the other five were off by 0.8 eV on average (about 80%). These checks, and any counts of repeated searches, are from calculations in our DFT code, another code. The quickest 26 of 28 steps that were searched afresh in both codes had the same sort of outcome, though in one a search found only a part of the path. Their r²SCAN+rVV10 barriers and other energies differed by a mean 0.018 eV (under 2%), and by at most 0.05 eV but for two reaction energies (0.13 and 0.28 eV), whose searches probably found different products. The other 2 weren't compared. RPBE has no dispersion term, so can put a state that dispersion binds, as it does a large adsorbed molecule, far too high. The methods' agreement is therefore also counted without it. A value “on a cluster” is a hybrid's on the slab, corrected to the named method on a cluster that is cut from it, and so isn't independent of that hybrid's."}, {"for": ["1, (*Si)₂SiF₂, bond to *Si (a back bond)", "2, (*Si)SiF₃, bond to *Si (a back bond)"], "about": "Plane-wave PAW DFT on slabs in VASP 6.6.1, with no zero-point terms. A learned potential proposed the structures, r²SCAN+rVV10 converged them, and any other method is a single point on those. Where 17 saddles from the same search were set against experiments, mostly for small molecules on silicon and metals, r²SCAN+rVV10's energy from the gas was off by 0.38 eV on average (70% of their mean size), and too low in 16. Against seven measured activation energies of eliminations from silanes, halodisilanes and germanes in the gas, r²SCAN+rVV10 with zero-point terms was off by 0.18 eV on average (8%), and missed our mark on the changes between like reactions (0.28 eV off, or about 100% of their mean size). On those molecules ωB97M-V (7%) and CCSD(T) (5%) met our marks. The highest step of one atom's removal didn't predict the measured activation energies of eight whole etches of Si and SiO₂, and missed our mark. Three of those, all by halogens or their atoms, had a stage for which no path to a stable product was found, and the other five were off by 0.8 eV on average (about 80%). These checks, and any counts of repeated searches, are from calculations in our DFT code, another code. The quickest 26 of 28 steps that were searched afresh in both codes had the same sort of outcome, though in one a search found only a part of the path. Their r²SCAN+rVV10 barriers and other energies differed by a mean 0.018 eV (under 2%), and by at most 0.05 eV but for two reaction energies (0.13 and 0.28 eV), whose searches probably found different products. The other 2 weren't compared. RPBE has no dispersion term, so can put a state that dispersion binds, as it does a large adsorbed molecule, far too high. The methods' agreement is therefore also counted without it."}], "members": [{"member": "0, (*Si)₃SiF, bond to *Si (a back bond)", "note": "Its own record lists a doubt.", "r²SCAN+rVV10": 1.76, "CCSD(T) on a cluster": 2.22, "HSE06-D3(BJ)": 1.93, "rev-vdW-DF2": 1.68, "RPBE": 2.13, "ωB97M-V on a cluster": 2.11}, {"member": "1, (*Si)₂SiF₂, bond to *Si (a back bond)", "note": "Its own record lists a doubt. In the surface before the step F74 lies 1.7 Å under Si46, where it may not get directly from the gas.", "r²SCAN+rVV10": 1.44, "HSE06-D3(BJ)": 1.66, "rev-vdW-DF2": 1.37, "RPBE": 1.9}, {"member": "2, (*Si)SiF₃, bond to *Si (a back bond)", "note": "Its own record lists a doubt. In the surface before the step F74 lies 2.4 Å under Si46, where it may not get directly from the gas. Earlier steps left its group in a pit, and the value includes the relief of any strain there. The surface after the step has H78 on the far side of Si43 from the bond that parted.", "r²SCAN+rVV10": 1.57, "HSE06-D3(BJ)": 1.75, "rev-vdW-DF2": 1.46, "RPBE": 1.83}], "agreement": {"margin": 0.03, "all methods but CCSD(T) on a cluster and RPBE and ωB97M-V on a cluster": {"on_each_member's_sign": {"agree": 3, "disagree": 0}, "on_each_pair's_order": {"agree": 3, "disagree": 0}}, "all methods": {"on_each_member's_sign": {"agree": 3, "disagree": 0}, "on_each_pair's_order": {"agree": 2, "disagree": 1}}, "HSE06-D3(BJ) against r²SCAN+rVV10": {"on_each_member's_sign": {"agree": 3, "disagree": 0}, "on_each_pair's_order": {"agree": 3, "disagree": 0}, "mean_difference": 0.19, "mean_absolute_difference_as_percent_of_the_mean_size": 11.9, "mean_absolute_difference_in_changes_between_members_as_percent_of_their_mean_size": 15.6}, "rev-vdW-DF2 against r²SCAN+rVV10": {"on_each_member's_sign": {"agree": 3, "disagree": 0}, "on_each_pair's_order": {"agree": 3, "disagree": 0}, "mean_difference": -0.0867, "mean_absolute_difference_as_percent_of_the_mean_size": 5.5, "mean_absolute_difference_in_changes_between_members_as_percent_of_their_mean_size": 12.5}, "RPBE against r²SCAN+rVV10": {"on_each_member's_sign": {"agree": 3, "disagree": 0}, "on_each_pair's_order": {"agree": 2, "disagree": 1}, "mean_difference": 0.363, "mean_absolute_difference_as_percent_of_the_mean_size": 22.9, "mean_absolute_difference_in_changes_between_members_as_percent_of_their_mean_size": 62.5}}}, {"quantity": "the largest rise on the whole way from the reactants to the products, any desorption included, in eV", "methods_and_checks": [{"for": ["0, (*Si)₃SiF, bond to *Si (a back bond)"], "about": "Plane-wave PAW DFT on slabs in VASP 6.6.1, with no zero-point terms. A learned potential proposed the structures, r²SCAN+rVV10 converged them, and any other method is a single point on those. Where 17 saddles from the same search were set against experiments, mostly for small molecules on silicon and metals, r²SCAN+rVV10's energy from the gas was off by 0.38 eV on average (70% of their mean size), and too low in 16. Against seven measured activation energies of eliminations from silanes, halodisilanes and germanes in the gas, r²SCAN+rVV10 with zero-point terms was off by 0.18 eV on average (8%), and missed our mark on the changes between like reactions (0.28 eV off, or about 100% of their mean size). On those molecules ωB97M-V (7%) and CCSD(T) (5%) met our marks. The highest step of one atom's removal didn't predict the measured activation energies of eight whole etches of Si and SiO₂, and missed our mark. Three of those, all by halogens or their atoms, had a stage for which no path to a stable product was found, and the other five were off by 0.8 eV on average (about 80%). These checks, and any counts of repeated searches, are from calculations in our DFT code, another code. The quickest 26 of 28 steps that were searched afresh in both codes had the same sort of outcome, though in one a search found only a part of the path. Their r²SCAN+rVV10 barriers and other energies differed by a mean 0.018 eV (under 2%), and by at most 0.05 eV but for two reaction energies (0.13 and 0.28 eV), whose searches probably found different products. The other 2 weren't compared. RPBE has no dispersion term, so can put a state that dispersion binds, as it does a large adsorbed molecule, far too high. The methods' agreement is therefore also counted without it. A value “on a cluster” is a hybrid's on the slab, corrected to the named method on a cluster that is cut from it, and so isn't independent of that hybrid's."}, {"for": ["1, (*Si)₂SiF₂, bond to *Si (a back bond)", "2, (*Si)SiF₃, bond to *Si (a back bond)"], "about": "Plane-wave PAW DFT on slabs in VASP 6.6.1, with no zero-point terms. A learned potential proposed the structures, r²SCAN+rVV10 converged them, and any other method is a single point on those. Where 17 saddles from the same search were set against experiments, mostly for small molecules on silicon and metals, r²SCAN+rVV10's energy from the gas was off by 0.38 eV on average (70% of their mean size), and too low in 16. Against seven measured activation energies of eliminations from silanes, halodisilanes and germanes in the gas, r²SCAN+rVV10 with zero-point terms was off by 0.18 eV on average (8%), and missed our mark on the changes between like reactions (0.28 eV off, or about 100% of their mean size). On those molecules ωB97M-V (7%) and CCSD(T) (5%) met our marks. The highest step of one atom's removal didn't predict the measured activation energies of eight whole etches of Si and SiO₂, and missed our mark. Three of those, all by halogens or their atoms, had a stage for which no path to a stable product was found, and the other five were off by 0.8 eV on average (about 80%). These checks, and any counts of repeated searches, are from calculations in our DFT code, another code. The quickest 26 of 28 steps that were searched afresh in both codes had the same sort of outcome, though in one a search found only a part of the path. Their r²SCAN+rVV10 barriers and other energies differed by a mean 0.018 eV (under 2%), and by at most 0.05 eV but for two reaction energies (0.13 and 0.28 eV), whose searches probably found different products. The other 2 weren't compared. RPBE has no dispersion term, so can put a state that dispersion binds, as it does a large adsorbed molecule, far too high. The methods' agreement is therefore also counted without it."}], "members": [{"member": "0, (*Si)₃SiF, bond to *Si (a back bond)", "note": "Its own record lists a doubt.", "r²SCAN+rVV10": 1.76, "CCSD(T) on a cluster": 2.22, "HSE06-D3(BJ)": 1.93, "rev-vdW-DF2": 1.68, "RPBE": 2.22, "ωB97M-V on a cluster": 2.11}, {"member": "1, (*Si)₂SiF₂, bond to *Si (a back bond)", "note": "Its own record lists a doubt. In the surface before the step F74 lies 1.7 Å under Si46, where it may not get directly from the gas.", "r²SCAN+rVV10": 1.44, "HSE06-D3(BJ)": 1.66, "rev-vdW-DF2": 1.37, "RPBE": 1.96}, {"member": "2, (*Si)SiF₃, bond to *Si (a back bond)", "note": "Its own record lists a doubt. In the surface before the step F74 lies 2.4 Å under Si46, where it may not get directly from the gas. Earlier steps left its group in a pit, and the value includes the relief of any strain there. The surface after the step has H78 on the far side of Si43 from the bond that parted.", "r²SCAN+rVV10": 1.57, "HSE06-D3(BJ)": 1.75, "rev-vdW-DF2": 1.46, "RPBE": 2.13}], "agreement": {"margin": 0.03, "all methods but CCSD(T) on a cluster and RPBE and ωB97M-V on a cluster": {"on_each_member's_sign": {"agree": 3, "disagree": 0}, "on_each_pair's_order": {"agree": 3, "disagree": 0}}, "all methods": {"on_each_member's_sign": {"agree": 3, "disagree": 0}, "on_each_pair's_order": {"agree": 3, "disagree": 0}}, "HSE06-D3(BJ) against r²SCAN+rVV10": {"on_each_member's_sign": {"agree": 3, "disagree": 0}, "on_each_pair's_order": {"agree": 3, "disagree": 0}, "mean_difference": 0.19, "mean_absolute_difference_as_percent_of_the_mean_size": 11.9, "mean_absolute_difference_in_changes_between_members_as_percent_of_their_mean_size": 15.6}, "rev-vdW-DF2 against r²SCAN+rVV10": {"on_each_member's_sign": {"agree": 3, "disagree": 0}, "on_each_pair's_order": {"agree": 3, "disagree": 0}, "mean_difference": -0.0867, "mean_absolute_difference_as_percent_of_the_mean_size": 5.5, "mean_absolute_difference_in_changes_between_members_as_percent_of_their_mean_size": 12.5}, "RPBE against r²SCAN+rVV10": {"on_each_member's_sign": {"agree": 3, "disagree": 0}, "on_each_pair's_order": {"agree": 3, "disagree": 0}, "mean_difference": 0.513, "mean_absolute_difference_as_percent_of_the_mean_size": 32.3, "mean_absolute_difference_in_changes_between_members_as_percent_of_their_mean_size": 31.2}}}, {"quantity": "the saddle's energy from the gas, in eV", "methods_and_checks": [{"for": ["0, (*Si)₃SiF, bond to *Si (a back bond)"], "about": "Plane-wave PAW DFT on slabs in VASP 6.6.1, with no zero-point terms. A learned potential proposed the structures, r²SCAN+rVV10 converged them, and any other method is a single point on those. Where 17 saddles from the same search were set against experiments, mostly for small molecules on silicon and metals, r²SCAN+rVV10's energy from the gas was off by 0.38 eV on average (70% of their mean size), and too low in 16. Against seven measured activation energies of eliminations from silanes, halodisilanes and germanes in the gas, r²SCAN+rVV10 with zero-point terms was off by 0.18 eV on average (8%), and missed our mark on the changes between like reactions (0.28 eV off, or about 100% of their mean size). On those molecules ωB97M-V (7%) and CCSD(T) (5%) met our marks. The highest step of one atom's removal didn't predict the measured activation energies of eight whole etches of Si and SiO₂, and missed our mark. Three of those, all by halogens or their atoms, had a stage for which no path to a stable product was found, and the other five were off by 0.8 eV on average (about 80%). These checks, and any counts of repeated searches, are from calculations in our DFT code, another code. The quickest 26 of 28 steps that were searched afresh in both codes had the same sort of outcome, though in one a search found only a part of the path. Their r²SCAN+rVV10 barriers and other energies differed by a mean 0.018 eV (under 2%), and by at most 0.05 eV but for two reaction energies (0.13 and 0.28 eV), whose searches probably found different products. The other 2 weren't compared. RPBE has no dispersion term, so can put a state that dispersion binds, as it does a large adsorbed molecule, far too high. The methods' agreement is therefore also counted without it. A value “on a cluster” is a hybrid's on the slab, corrected to the named method on a cluster that is cut from it, and so isn't independent of that hybrid's."}, {"for": ["1, (*Si)₂SiF₂, bond to *Si (a back bond)", "2, (*Si)SiF₃, bond to *Si (a back bond)"], "about": "Plane-wave PAW DFT on slabs in VASP 6.6.1, with no zero-point terms. A learned potential proposed the structures, r²SCAN+rVV10 converged them, and any other method is a single point on those. Where 17 saddles from the same search were set against experiments, mostly for small molecules on silicon and metals, r²SCAN+rVV10's energy from the gas was off by 0.38 eV on average (70% of their mean size), and too low in 16. Against seven measured activation energies of eliminations from silanes, halodisilanes and germanes in the gas, r²SCAN+rVV10 with zero-point terms was off by 0.18 eV on average (8%), and missed our mark on the changes between like reactions (0.28 eV off, or about 100% of their mean size). On those molecules ωB97M-V (7%) and CCSD(T) (5%) met our marks. The highest step of one atom's removal didn't predict the measured activation energies of eight whole etches of Si and SiO₂, and missed our mark. Three of those, all by halogens or their atoms, had a stage for which no path to a stable product was found, and the other five were off by 0.8 eV on average (about 80%). These checks, and any counts of repeated searches, are from calculations in our DFT code, another code. The quickest 26 of 28 steps that were searched afresh in both codes had the same sort of outcome, though in one a search found only a part of the path. Their r²SCAN+rVV10 barriers and other energies differed by a mean 0.018 eV (under 2%), and by at most 0.05 eV but for two reaction energies (0.13 and 0.28 eV), whose searches probably found different products. The other 2 weren't compared. RPBE has no dispersion term, so can put a state that dispersion binds, as it does a large adsorbed molecule, far too high. The methods' agreement is therefore also counted without it."}], "members": [{"member": "0, (*Si)₃SiF, bond to *Si (a back bond)", "note": "Its own record lists a doubt.", "r²SCAN+rVV10": 1.65, "CCSD(T) on a cluster": 2.13, "HSE06-D3(BJ)": 1.82, "rev-vdW-DF2": 1.59, "RPBE": 2.22, "ωB97M-V on a cluster": 2.01}, {"member": "1, (*Si)₂SiF₂, bond to *Si (a back bond)", "note": "Its own record lists a doubt. In the surface before the step F74 lies 1.7 Å under Si46, where it may not get directly from the gas.", "r²SCAN+rVV10": 1.28, "HSE06-D3(BJ)": 1.51, "rev-vdW-DF2": 1.23, "RPBE": 1.96}, {"member": "2, (*Si)SiF₃, bond to *Si (a back bond)", "note": "Its own record lists a doubt. In the surface before the step F74 lies 2.4 Å under Si46, where it may not get directly from the gas. Earlier steps left its group in a pit, and the value includes the relief of any strain there. The surface after the step has H78 on the far side of Si43 from the bond that parted.", "r²SCAN+rVV10": 1.45, "HSE06-D3(BJ)": 1.68, "rev-vdW-DF2": 1.36, "RPBE": 2.13}], "agreement": {"margin": 0.03, "all methods but CCSD(T) on a cluster and RPBE and ωB97M-V on a cluster": {"on_each_member's_sign": {"agree": 3, "disagree": 0}, "on_each_pair's_order": {"agree": 3, "disagree": 0}}, "all methods": {"on_each_member's_sign": {"agree": 3, "disagree": 0}, "on_each_pair's_order": {"agree": 3, "disagree": 0}}, "HSE06-D3(BJ) against r²SCAN+rVV10": {"on_each_member's_sign": {"agree": 3, "disagree": 0}, "on_each_pair's_order": {"agree": 3, "disagree": 0}, "mean_difference": 0.21, "mean_absolute_difference_as_percent_of_the_mean_size": 14.4, "mean_absolute_difference_in_changes_between_members_as_percent_of_their_mean_size": 16.2}, "rev-vdW-DF2 against r²SCAN+rVV10": {"on_each_member's_sign": {"agree": 3, "disagree": 0}, "on_each_pair's_order": {"agree": 3, "disagree": 0}, "mean_difference": -0.0667, "mean_absolute_difference_as_percent_of_the_mean_size": 4.6, "mean_absolute_difference_in_changes_between_members_as_percent_of_their_mean_size": 10.8}, "RPBE against r²SCAN+rVV10": {"on_each_member's_sign": {"agree": 3, "disagree": 0}, "on_each_pair's_order": {"agree": 3, "disagree": 0}, "mean_difference": 0.643, "mean_absolute_difference_as_percent_of_the_mean_size": 44.1, "mean_absolute_difference_in_changes_between_members_as_percent_of_their_mean_size": 29.7}}}, {"quantity": "the adsorption energy, in eV", "methods_and_checks": [{"for": ["0, (*Si)₃SiF, bond to *Si (a back bond)"], "about": "Plane-wave PAW DFT on slabs in VASP 6.6.1, with no zero-point terms. A learned potential proposed the structures, r²SCAN+rVV10 converged them, and any other method is a single point on those. Where 17 saddles from the same search were set against experiments, mostly for small molecules on silicon and metals, r²SCAN+rVV10's energy from the gas was off by 0.38 eV on average (70% of their mean size), and too low in 16. Against seven measured activation energies of eliminations from silanes, halodisilanes and germanes in the gas, r²SCAN+rVV10 with zero-point terms was off by 0.18 eV on average (8%), and missed our mark on the changes between like reactions (0.28 eV off, or about 100% of their mean size). On those molecules ωB97M-V (7%) and CCSD(T) (5%) met our marks. The highest step of one atom's removal didn't predict the measured activation energies of eight whole etches of Si and SiO₂, and missed our mark. Three of those, all by halogens or their atoms, had a stage for which no path to a stable product was found, and the other five were off by 0.8 eV on average (about 80%). These checks, and any counts of repeated searches, are from calculations in our DFT code, another code. The quickest 26 of 28 steps that were searched afresh in both codes had the same sort of outcome, though in one a search found only a part of the path. Their r²SCAN+rVV10 barriers and other energies differed by a mean 0.018 eV (under 2%), and by at most 0.05 eV but for two reaction energies (0.13 and 0.28 eV), whose searches probably found different products. The other 2 weren't compared. RPBE has no dispersion term, so can put a state that dispersion binds, as it does a large adsorbed molecule, far too high. The methods' agreement is therefore also counted without it. A value “on a cluster” is a hybrid's on the slab, corrected to the named method on a cluster that is cut from it, and so isn't independent of that hybrid's."}, {"for": ["1, (*Si)₂SiF₂, bond to *Si (a back bond)", "2, (*Si)SiF₃, bond to *Si (a back bond)"], "about": "Plane-wave PAW DFT on slabs in VASP 6.6.1, with no zero-point terms. A learned potential proposed the structures, r²SCAN+rVV10 converged them, and any other method is a single point on those. Where 17 saddles from the same search were set against experiments, mostly for small molecules on silicon and metals, r²SCAN+rVV10's energy from the gas was off by 0.38 eV on average (70% of their mean size), and too low in 16. Against seven measured activation energies of eliminations from silanes, halodisilanes and germanes in the gas, r²SCAN+rVV10 with zero-point terms was off by 0.18 eV on average (8%), and missed our mark on the changes between like reactions (0.28 eV off, or about 100% of their mean size). On those molecules ωB97M-V (7%) and CCSD(T) (5%) met our marks. The highest step of one atom's removal didn't predict the measured activation energies of eight whole etches of Si and SiO₂, and missed our mark. Three of those, all by halogens or their atoms, had a stage for which no path to a stable product was found, and the other five were off by 0.8 eV on average (about 80%). These checks, and any counts of repeated searches, are from calculations in our DFT code, another code. The quickest 26 of 28 steps that were searched afresh in both codes had the same sort of outcome, though in one a search found only a part of the path. Their r²SCAN+rVV10 barriers and other energies differed by a mean 0.018 eV (under 2%), and by at most 0.05 eV but for two reaction energies (0.13 and 0.28 eV), whose searches probably found different products. The other 2 weren't compared. RPBE has no dispersion term, so can put a state that dispersion binds, as it does a large adsorbed molecule, far too high. The methods' agreement is therefore also counted without it."}], "members": [{"member": "0, (*Si)₃SiF, bond to *Si (a back bond)", "note": "Its own record lists a doubt.", "r²SCAN+rVV10": -0.11, "CCSD(T) on a cluster": -0.1, "HSE06-D3(BJ)": -0.11, "rev-vdW-DF2": -0.1, "RPBE": 0.09, "ωB97M-V on a cluster": -0.1}, {"member": "1, (*Si)₂SiF₂, bond to *Si (a back bond)", "note": "Its own record lists a doubt. In the surface before the step F74 lies 1.7 Å under Si46, where it may not get directly from the gas.", "r²SCAN+rVV10": -0.16, "HSE06-D3(BJ)": -0.16, "rev-vdW-DF2": -0.14, "RPBE": 0.06}, {"member": "2, (*Si)SiF₃, bond to *Si (a back bond)", "note": "Its own record lists a doubt. In the surface before the step F74 lies 2.4 Å under Si46, where it may not get directly from the gas. Earlier steps left its group in a pit, and the value includes the relief of any strain there. The surface after the step has H78 on the far side of Si43 from the bond that parted.", "r²SCAN+rVV10": -0.12, "HSE06-D3(BJ)": -0.07, "rev-vdW-DF2": -0.09, "RPBE": 0.3}], "agreement": {"margin": 0.03, "all methods but CCSD(T) on a cluster and RPBE and ωB97M-V on a cluster": {"on_each_member's_sign": {"agree": 3, "disagree": 0}, "on_each_pair's_order": {"agree": 2, "disagree": 0, "too_close_to_tell": 1}}, "all methods": {"on_each_member's_sign": {"agree": 0, "disagree": 3}, "on_each_pair's_order": {"agree": 1, "disagree": 0, "too_close_to_tell": 2}}, "HSE06-D3(BJ) against r²SCAN+rVV10": {"on_each_member's_sign": {"agree": 3, "disagree": 0}, "on_each_pair's_order": {"agree": 2, "disagree": 0, "too_close_to_tell": 1}, "mean_difference": 0.0167, "mean_absolute_difference_as_percent_of_the_mean_size": 12.8, "mean_absolute_difference_in_changes_between_members_as_percent_of_their_mean_size": 100.0}, "rev-vdW-DF2 against r²SCAN+rVV10": {"on_each_member's_sign": {"agree": 3, "disagree": 0}, "on_each_pair's_order": {"agree": 2, "disagree": 0, "too_close_to_tell": 1}, "mean_difference": 0.02, "mean_absolute_difference_as_percent_of_the_mean_size": 15.4, "mean_absolute_difference_in_changes_between_members_as_percent_of_their_mean_size": 40.0}, "RPBE against r²SCAN+rVV10": {"on_each_member's_sign": {"agree": 0, "disagree": 3}, "on_each_pair's_order": {"agree": 1, "disagree": 0, "too_close_to_tell": 2}, "mean_difference": 0.28, "mean_absolute_difference_as_percent_of_the_mean_size": 215.4, "mean_absolute_difference_in_changes_between_members_as_percent_of_their_mean_size": 440.0}}}, {"quantity": "the reaction energy, in eV", "methods_and_checks": [{"for": ["0, (*Si)₃SiF, bond to *Si (a back bond)"], "about": "Plane-wave PAW DFT on slabs in VASP 6.6.1, with no zero-point terms. A learned potential proposed the structures, r²SCAN+rVV10 converged them, and any other method is a single point on those. Where 17 saddles from the same search were set against experiments, mostly for small molecules on silicon and metals, r²SCAN+rVV10's energy from the gas was off by 0.38 eV on average (70% of their mean size), and too low in 16. Against seven measured activation energies of eliminations from silanes, halodisilanes and germanes in the gas, r²SCAN+rVV10 with zero-point terms was off by 0.18 eV on average (8%), and missed our mark on the changes between like reactions (0.28 eV off, or about 100% of their mean size). On those molecules ωB97M-V (7%) and CCSD(T) (5%) met our marks. The highest step of one atom's removal didn't predict the measured activation energies of eight whole etches of Si and SiO₂, and missed our mark. Three of those, all by halogens or their atoms, had a stage for which no path to a stable product was found, and the other five were off by 0.8 eV on average (about 80%). These checks, and any counts of repeated searches, are from calculations in our DFT code, another code. The quickest 26 of 28 steps that were searched afresh in both codes had the same sort of outcome, though in one a search found only a part of the path. Their r²SCAN+rVV10 barriers and other energies differed by a mean 0.018 eV (under 2%), and by at most 0.05 eV but for two reaction energies (0.13 and 0.28 eV), whose searches probably found different products. The other 2 weren't compared. RPBE has no dispersion term, so can put a state that dispersion binds, as it does a large adsorbed molecule, far too high. The methods' agreement is therefore also counted without it. A value “on a cluster” is a hybrid's on the slab, corrected to the named method on a cluster that is cut from it, and so isn't independent of that hybrid's."}, {"for": ["1, (*Si)₂SiF₂, bond to *Si (a back bond)", "2, (*Si)SiF₃, bond to *Si (a back bond)"], "about": "Plane-wave PAW DFT on slabs in VASP 6.6.1, with no zero-point terms. A learned potential proposed the structures, r²SCAN+rVV10 converged them, and any other method is a single point on those. Where 17 saddles from the same search were set against experiments, mostly for small molecules on silicon and metals, r²SCAN+rVV10's energy from the gas was off by 0.38 eV on average (70% of their mean size), and too low in 16. Against seven measured activation energies of eliminations from silanes, halodisilanes and germanes in the gas, r²SCAN+rVV10 with zero-point terms was off by 0.18 eV on average (8%), and missed our mark on the changes between like reactions (0.28 eV off, or about 100% of their mean size). On those molecules ωB97M-V (7%) and CCSD(T) (5%) met our marks. The highest step of one atom's removal didn't predict the measured activation energies of eight whole etches of Si and SiO₂, and missed our mark. Three of those, all by halogens or their atoms, had a stage for which no path to a stable product was found, and the other five were off by 0.8 eV on average (about 80%). These checks, and any counts of repeated searches, are from calculations in our DFT code, another code. The quickest 26 of 28 steps that were searched afresh in both codes had the same sort of outcome, though in one a search found only a part of the path. Their r²SCAN+rVV10 barriers and other energies differed by a mean 0.018 eV (under 2%), and by at most 0.05 eV but for two reaction energies (0.13 and 0.28 eV), whose searches probably found different products. The other 2 weren't compared. RPBE has no dispersion term, so can put a state that dispersion binds, as it does a large adsorbed molecule, far too high. The methods' agreement is therefore also counted without it."}], "members": [{"member": "0, (*Si)₃SiF, bond to *Si (a back bond)", "note": "Its own record lists a doubt.", "r²SCAN+rVV10": -0.18, "CCSD(T) on a cluster": -0.03, "HSE06-D3(BJ)": -0.05, "rev-vdW-DF2": -0.09, "RPBE": 0.59, "ωB97M-V on a cluster": -0.16}, {"member": "1, (*Si)₂SiF₂, bond to *Si (a back bond)", "note": "Its own record lists a doubt. In the surface before the step F74 lies 1.7 Å under Si46, where it may not get directly from the gas.", "r²SCAN+rVV10": -0.69, "HSE06-D3(BJ)": -0.54, "rev-vdW-DF2": -0.55, "RPBE": -0.05}, {"member": "2, (*Si)SiF₃, bond to *Si (a back bond)", "note": "Its own record lists a doubt. In the surface before the step F74 lies 2.4 Å under Si46, where it may not get directly from the gas. Earlier steps left its group in a pit, and the value includes the relief of any strain there. It's to the lowest product found. The path's own is -0.63 eV in r²SCAN+rVV10.", "r²SCAN+rVV10": -1.33, "HSE06-D3(BJ)": -1.35, "rev-vdW-DF2": -1.29, "RPBE": -1.93}], "agreement": {"margin": 0.03, "all methods but CCSD(T) on a cluster and RPBE and ωB97M-V on a cluster": {"on_each_member's_sign": {"agree": 3, "disagree": 0}, "on_each_pair's_order": {"agree": 3, "disagree": 0}}, "all methods": {"on_each_member's_sign": {"agree": 2, "disagree": 1}, "on_each_pair's_order": {"agree": 3, "disagree": 0}}, "HSE06-D3(BJ) against r²SCAN+rVV10": {"on_each_member's_sign": {"agree": 3, "disagree": 0}, "on_each_pair's_order": {"agree": 3, "disagree": 0}, "mean_difference": 0.0867, "mean_absolute_difference_as_percent_of_the_mean_size": 13.6, "mean_absolute_difference_in_changes_between_members_as_percent_of_their_mean_size": 14.8}, "rev-vdW-DF2 against r²SCAN+rVV10": {"on_each_member's_sign": {"agree": 3, "disagree": 0}, "on_each_pair's_order": {"agree": 3, "disagree": 0}, "mean_difference": 0.09, "mean_absolute_difference_as_percent_of_the_mean_size": 12.3, "mean_absolute_difference_in_changes_between_members_as_percent_of_their_mean_size": 8.7}, "RPBE against r²SCAN+rVV10": {"on_each_member's_sign": {"agree": 2, "disagree": 1}, "on_each_pair's_order": {"agree": 3, "disagree": 0}, "mean_difference": 0.27, "mean_absolute_difference_as_percent_of_the_mean_size": 91.4, "mean_absolute_difference_in_changes_between_members_as_percent_of_their_mean_size": 119.1}}}]}